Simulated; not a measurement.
{"formula": "Ti3Co4Ge4", "space_group": "Immm", "property": "orbital make-up of the electronic states", "method": {"name": "r²SCAN, with Löwdin's projections of the states", "program": "our DFT code", "known_error": "In our tests on 61 crystals, our DFT code and VASP agreed within 0.05 eV on a centre and 1 point on a share nine times in ten, but another choice of orbitals often changes a share by 10 to 60% of itself, and typically moves a centre by 0.1 eV, or by 0.3 for an early metal's d and 0.7 for a metal's p."}, "notes": ["Our DFT code projects the states on free atoms' orbitals, made orthogonal by Löwdin's method, and our own script averages over energy, so counts and shares are approximate.", "A shell's centre is the mean energy of the middle 80% of its filled states, over all its element's atoms, and its marks are the means around their 10% and 90% points. Its count includes its share of the bonds, so a formally empty shell has one too.", "Energies are from the Fermi level, and states are counted down to −12 eV, or −17 for Ti 3d, Ge 4s and Ge 4p. A shell may have gaps between its marks, so its centre is a mean and needn't be a level. Weight in a distant band can pull a mark far out, and the centre too.", "Densities of states are of both spins, and are converged to about 5%, except beside narrow peaks and in dips. Those at the Fermi level are averaged over about 0.1 eV, so beside a steep edge they take in its tail.", "The rest of the states lies in shells that aren't named, such as most elements' outer s, or in no orbital, as between the atoms. Most metals' empty p shells aren't projected on, so their neighbours' counts and shares take in part of that weight.", "The remaining notes are on the crystal's structure and ground state.", "r²SCAN puts the magnetic metals Cr, Fe and Co too low in energy beside many of their compounds, so one that has been made can seem unstable, most of all where that element is among its competing phases.", "r²SCAN can give a metal moments that are too large, or that the real one lacks, and can choose the wrong order."], "values": {"filled_shells": {"Ti 3d": {"electrons_per_atom": 2.9, "centre_eV": -2.01, "lower_mark_eV": -5.6, "upper_mark_eV": -0.4}, "Co 3d": {"electrons_per_atom": 7.9, "centre_eV": -2.13, "lower_mark_eV": -4.1, "upper_mark_eV": -0.7}, "Ge 4s": {"electrons_per_atom": 1.4, "centre_eV": -9.63, "lower_mark_eV": -11.2, "upper_mark_eV": -5.7}, "Ge 4p": {"electrons_per_atom": 3.2, "centre_eV": -3.83, "lower_mark_eV": -6.3, "upper_mark_eV": -1.4}}, "states_at_the_fermi_level_per_eV_per_atom": 0.43, "mean_states_per_eV_per_atom_in_ranges_from_the_fermi_level": {"−1.5 to 0 eV": 1.0, "−0.3 to 0 eV": 0.44, "0 to 0.3 eV": 0.54, "0 to 1.5 eV": 0.81}, "shares_at_the_fermi_level_percent": {"Co 3d": 44, "Ti 3d": 41, "Ge 4p": 10, "Ge 4s": 1, "the rest": 4}, "states_at_the_fermi_level_per_eV_per_atom_of_its_element": {"Ti 3d": 0.65, "Co 3d": 0.52, "Ge 4s": 0.009, "Ge 4p": 0.12}}, "structure": {"cell": {"a": 3.74, "b": 6.471, "c": 12.446}, "sites": [["Ti", "2a", 0, 0, 0], ["Ti", "4j", 0.5, 0, 0.3727], ["Co", "8l", 0, 0.3006, 0.323], ["Ge", "4h", 0, 0.199, 0.5], ["Ge", "4i", 0, 0, 0.2171]], "relaxed_in": "r²SCAN", "starting_structure": "a calculated one from the Alexandria database"}, "ground_state": {"method": "r²SCAN", "program": "our DFT code", "energy_above_hull_meV_per_atom": 53, "magnetic_order": "antiferromagnetic"}, "notes_on_the_results": {"notes": ["Within 1.5 eV of the Fermi level the density of states, per eV and atom and averaged over about 0.1 eV, is highest (1.44) at −1.10 eV. Within 1.5 eV of the Fermi level it is lowest (0.41) at −0.10 eV."]}, "run_times": {"this_property": ["Our DFT code, r²SCAN single point with density of states (22 atoms, 10×10×10 k-mesh, 18×18×18 k-mesh for the density of states, spin-polarised): 34 min on 16 vCPUs (AMD EPYC)."]}}